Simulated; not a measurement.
{"formula": "Mo2SbS2", "space_group": "P2_1/m", "property": "vacancy", "of": {"defect": "S vacancy", "site": ["S", "2e", 0.7356, 0.25, 0.0056], "charge": 0}, "method": {"name": "r²SCAN supercell, relaxed in a fixed cell", "program": "dft", "known_error": "In 25 pure metals the vacancy's energy was 0.3 eV from the measured one on average and up to 1.1 eV off; no alloy or metallic compound was checked, and of magnetic compounds only two oxides, whose O vacancies were 0.3 and 0.9 eV too high."}, "notes": ["It is in a supercell of 60 atoms that repeats every 10.0 Å.", "In the compound the chemical potential of S is at most its element's, and wherever it is lower, the vacancy costs less by as much.", "An element's sites are numbered in the order in which the structure lists them.", "The values leave out spin–orbit coupling."], "values": {"formation_energy_with_its_atom_put_in_its_element_eV": 3.18, "the_same_with_no_atom_moved_eV": 3.43, "element_as": "orthorhombic S₈ (space group Fddd)", "change_of_net_moment_muB": 0.0}, "structure": {"cell": {"a": 6.558, "b": 3.203, "c": 9.496, "beta": 105.7}, "sites": [["Mo", "2e", 0.1032, 0.25, 0.1128], ["Mo", "2e", 0.3397, 0.25, 0.5209], ["Sb", "2e", 0.0016, 0.25, 0.6611], ["S", "2e", 0.4723, 0.25, 0.3113], ["S", "2e", 0.7356, 0.25, 0.0056]], "relaxed_in": "r²SCAN", "starting_structure": "a measured one from the Crystallography Open Database"}, "ground_state": {"method": "r²SCAN", "program": "dft", "energy_above_hull_meV_per_atom": 0, "magnetic_order": "none"}, "notes_on_the_results": {"notes": ["Of the sites that DFT relaxed, the cheapest is S2.", "Relaxing moves the nearest atoms: 3 Mo by 0.04 Å inwards on average.", "A learned potential (PET-OMat) gave DFT its first guesses, and found no other low minimum by pushing the atoms around this vacancy. Also relaxed: S1, 0.71 eV higher (its largest move is Mo's 0.13 Å). That comparison is only on the relaxation's coarser k-points."]}, "run_times": {"this_property": ["The learned potential PET-OMat, relaxations of a supercell with a vacancy (59 atoms, 2 defect positions): 56 s on 16 vCPUs (AMD EPYC).", "r²SCAN relaxation in a fixed cell, 3 runs (16 k-points): from 27 s to 54 s (both of those: 59 atoms, 6 steps) on 16 vCPUs (AMD EPYC), summing to 2.1 min.", "r²SCAN single point, 8 runs: from 27 s (59 atoms, 16 k-points) to 2.8 min (59 atoms, 150 k-points) on 16 vCPUs, summing to 9.4 min.", "r²SCAN single point (10 atoms, 96 k-points): 11 s on 4 vCPUs (AMD EPYC).", "Together these used 3.3 vCPU-hours.", "Its runs, timed or not, include those on the perfect crystal, but not any shared ones behind its element's energy."]}}